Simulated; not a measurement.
{"property": "core-level binding energies and their shifts (XPS)", "molecule": "VOCl3", "molecule_name": "trichlorooxovanadium", "structure_from": "One conformer of a single free molecule, which r²SCAN+rVV10 in our DFT code relaxed from the learned potential OrbMol's. Some such vapours are largely dimers, and some of these compounds may never have been made.", "series": ["Core levels of compounds of V, as free molecules, changing the ligands"], "definition": "A binding energy is the energy that takes one electron out of that atom's core shell, with the other electrons relaxed and the nuclei held, as in the main line of an X-ray photoelectron spectrum (XPS). It counts from the vacuum level. A shift is this line less the other, so that a positive one is a higher binding energy. Its initial-state part is the change in the depth of the shell's Kohn–Sham level without a hole, and its final-state part is the rest, which is negative where the hole is better screened. Satellites, multiplets and vibrations are left out.", "method": "Plane-wave PAW DFT in VASP 6.6.1, in r²SCAN, HSE06, RPBE and PBEsol, all on that one structure, with a cutoff of 450 eV, real-space projectors, Gaussian smearing of 0.05 eV and a cube 14 Å wide, with the Coulomb kernel cut off. The PAW files are V_sv, O and Cl_GW. Each energy is the difference of two self-consistent total energies, with and without the hole (ΔSCF). The hole is spherical and has no spin, and the rest of the core is frozen. The runs have no spin. The electron leaves the molecule. With a hole the bands' fillings are held, with few or no empty bands, so VASP's warnings of too few bands and of their order are expected. The energy is minimised until a step gains under 3 meV, or for at most 40 steps (twice, if those still gain over 30), in PBEsol from the ground state's orbitals, and then in each other functional from the last one's. That aims at the state which grows out of the ground state, though where the hole pulls an empty level down, electrons can drift into it. Charges are Bader's, from critic2, and count the hole's own. They're only a rough guide to a shift, since a hole makes its atom's basin swell, and the border between two atoms of one element moves easily.", "scale": "The calculation gives only differences, so each functional is made to match one measured line of each element, which no shift depends on: V 2p3/2 at 512.1 eV from the Fermi level in vanadium (as given by the X-Ray Data Booklet), with HSE06 made to match r²SCAN on VOCl3 gas instead; O 1s at 539.9 eV in H2O gas (as given by Ozaki et al., 2016); Cl 2p3/2 at 207.39 eV in HCl gas (as given by Beach, 1985). ", "known_errors": "Our lab check was on free molecules. r²SCAN missed 90 measured shifts between two gases or two atoms of one by 0.14 eV on average, or 7% of their mean size (HSE06 by 0.16 eV, RPBE by 0.21 eV and PBEsol by 0.17 eV), and by 0.8 at most, and had the right sign in 86 of the 86 of 0.2 eV or more. That met our own marks. It didn't cover all of this molecule's elements. A transition metal's own line in a compound is less sure: r²SCAN missed 6 measured shifts of Ti, Cr, Fe and Co between gases by 0.45 eV on average, or 18% (HSE06 by 0.30 eV). The scale of V is set in a metallic crystal, and carries over to other materials less well. On such scales r²SCAN's binding energies of gases were off from measurements by -0.1 to +0.1 eV for Sn, -1.2 to -0.3 eV for Ti, -1.1 to -0.3 eV for Cr, +0.3 to +0.4 eV for Fe and +0.2 to +0.9 eV for Co (at most 0.3%), and no other element was tested. A distance between such a line and another element's has that error too, and shifts between like compounds should be surer. On the molecules by which we chose the PAW files, r²SCAN's shifts differed on average from those of all-electron PySCF, whose whole core relaxes, by 0.21 eV for V (5%; 2 molecules; 0.01 eV in the final-state part alone), 0.03 eV for O (2%; 8 molecules; 0.05 eV in the final-state part alone) and 0.09 eV for Cl (3%; 7 molecules; 0.03 eV in the final-state part alone). A line also depends on its structure: bonds 0.02 Å shorter moved one molecule's Hf 4f by 0.22 eV.", "second_code": "PySCF repeated the shifts on the same structures, also with a spherical hole that has no spin, but always in the line's own shell, and with the whole core relaxed. Its r²SCAN has all electrons, scalar relativity (X2C), and Dyall's triple-zeta basis, with its core functions on the hole's atom. That missed 84 of our check's measured shifts by 0.14 eV on average, or 7%, where VASP's r²SCAN missed them by 0.13.", "lines": [{"line": "V 2p3/2", "atom": "V1", "which_is": "V bonded to O and 3 Cl", "atoms_like_it_with_itself": 1, "bond_lengths_ang": {"O": [1.56], "Cl": [2.13, 2.14, 2.14]}, "binding_energy_eV": {"r²SCAN": 524.43, "HSE06": 524.43, "RPBE": 523.97, "PBEsol": 523.92}, "in_r²SCAN": {"bader_charge_without_and_with_the_hole_e": [1.97, 1.66]}}, {"line": "O 1s", "atom": "O2", "which_is": "O bonded to V", "atoms_like_it_with_itself": 1, "bond_lengths_ang": {"V": [1.56]}, "binding_energy_eV": {"r²SCAN": 538.46, "HSE06": 538.59, "RPBE": 538.32, "PBEsol": 538.52}, "shifts": [{"from": "free H2O's O bonded to 2 H", "eV": {"r²SCAN": -1.44, "HSE06": -1.31, "RPBE": -1.58, "PBEsol": -1.38}, "initial-state_part_in_r²SCAN_eV": 1.81, "final-state_part_in_r²SCAN_eV": -3.25}], "that_shift_in_PySCF": {"eV": {"r²SCAN": -1.4}}, "in_r²SCAN": {"bader_charge_without_and_with_the_hole_e": [-0.65, -0.41]}}, {"line": "Cl 2p3/2", "atom": "Cl3", "which_is": "Cl bonded to V", "atoms_like_it_with_itself": 3, "bond_lengths_ang": {"V": [2.14]}, "binding_energy_eV": {"r²SCAN": 206.23, "HSE06": 206.26, "RPBE": 206.11, "PBEsol": 206.24}, "shifts": [{"from": "free HCl's Cl bonded to H", "eV": {"r²SCAN": -1.16, "HSE06": -1.13, "RPBE": -1.28, "PBEsol": -1.15}, "initial-state_part_in_r²SCAN_eV": 0.53, "final-state_part_in_r²SCAN_eV": -1.69}], "that_shift_in_PySCF": {"eV": {"r²SCAN": -1.14}}, "in_r²SCAN": {"bader_charge_without_and_with_the_hole_e": [-0.44, 0.16]}}], "agreement_of_the_functionals": {"shifts_whose_sign_they_agree_on": 2, "shifts_whose_sign_they_disagree_on": 0, "their_mean_span": "0.21 eV, or 16% of the shifts' mean size"}, "structure": {"about": "In Å. The atoms with lines are numbered.", "atoms": ["V1 0.00 0.00 0.00", "O2 -1.06 -0.62 -0.97", "Cl3 -0.54 2.03 0.37", "Cl 1.91 -0.12 -0.94", "Cl -0.02 -1.12 1.82"]}, "run_times": ["a molecule's ground state and core hole in PySCF, in r²SCAN, 3 runs (5 atoms): 76 to 219 s each on 16 vCPUs (AMD EPYC, Intel Xeon)."]}